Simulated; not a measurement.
{"formula": "ScMnPdPt", "space_group": "F-43m", "property": "Bader charges", "method": {"name": "r²SCAN, with Bader's analysis of the density", "program": "our DFT code", "known_error": "In our tests on over 100 crystals, our DFT code's and VASP's mean charges of an element differed by 0.01 e in the median, and by about 0.3 e at most, in perchlorates, where our DFT code's match a calculation with all the electrons."}, "notes": ["A Bader charge is not an oxidation state: in a salt it's usually smaller, and in an alloy it also counts how the atoms share the space.", "Our own script averages the atoms' charges, and gives any maximum of the density on a bond between two like atoms of a non-metal or metalloid to those atoms.", "Electrons between the atoms, as in an electride, count as an atom's unless the density has a maximum there.", "The values leave out spin–orbit coupling.", "The remaining notes are on the crystal's structure and ground state.", "r²SCAN can give a metal moments that are too large, or that the real one lacks, and can choose the wrong order."], "structure": {"cell": {"a": 6.397}, "sites": [["Sc", "4a", 0, 0, 0], ["Mn", "4b", 0.5, 0.5, 0.5], ["Pd", "4c", 0.25, 0.25, 0.25], ["Pt", "4d", 0.75, 0.75, 0.75]], "relaxed_in": "r²SCAN", "starting_structure": "a calculated one from the Alexandria database"}, "values": {"mean_charges_e": {"Sc": 1.67, "Mn": 0.83, "Pd": -0.91, "Pt": -1.59}, "mean_basin_volumes_Å3": {"Sc": 9.8, "Mn": 11.9, "Pd": 19.8, "Pt": 23.9}}, "ground_state": {"method": "r²SCAN", "program": "our DFT code", "energy_above_hull_meV_per_atom": 45, "magnetic_order": "ferromagnetic"}, "run_times": {"this_property": ["Our DFT code, r²SCAN single point with Bader charges (4 atoms, 3,456 k-points, spin-polarised): 53 s on 4 vCPUs (Intel Xeon)."]}}